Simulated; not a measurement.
{"formula": "Ti3Ga2Al3", "space_group": "Pmmm", "property": "plasma frequency and Fermi velocity", "method": {"name": "r²SCAN", "program": "The DFT code and BoltzTraP2 26.3.1", "known_error": "In our tests on 28 metals, its plasma frequencies missed the measured ones by 13% in the median and were mostly too high, most of all in the magnets Fe and FeSn, at 1.7 and 2.6 times the measured."}, "notes": ["BoltzTraP2 interpolated the bands from 276 irreducible k-points. The sums over the Fermi surface are at 300 K, without spin–orbit coupling. The plasma frequency is Drude's, unscreened. All electrons are taken to have one mean free path λ, which isn't calculated. Correlations that make electrons heavier are left out."], "structure": {"cell": {"a": 3.878, "b": 4.006, "c": 8.016}, "sites": [["Ti", "1a", 0, 0, 0], ["Ti", "2s", 0.5, 0, 0.2652], ["Ga", "2r", 0, 0.5, 0.2399], ["Al", "1c", 0, 0, 0.5], ["Al", "1f", 0.5, 0.5, 0], ["Al", "1h", 0.5, 0.5, 0.5]], "relaxed_in": "r²SCAN", "starting_structure": "a calculated one from the Alexandria database"}, "values": {"plasma_frequency_eV": 3.81, "rms_fermi_velocity_1e5_m_per_s": 4.4, "resistivity_times_mean_free_path_1e-16_ohm_m2": 16.1, "lowest_plasma_frequency_eV": 3.41, "highest_plasma_frequency_eV": 4.21, "resistivity_times_mean_free_path_along_best_axis_1e-16_ohm_m2": 14.0, "resistivity_times_mean_free_path_along_worst_axis_1e-16_ohm_m2": 17.6}, "ground_state": {"method": "r²SCAN", "program": "dft", "energy_above_hull_meV_per_atom": 20, "magnetic_order": "none"}, "notes_on_the_results": {"notes": ["The plasma frequency is 4.21 eV along a, 3.77 along c and 3.41 along b, with a root mean square of 3.81. On their own k-mesh, these sums have 0.45 states per eV and atom at the Fermi level.", "The resistivity times λ is 14.0 × 10⁻¹⁶ Ω m² along a, 17.2 along c and 17.6 along b, with a harmonic mean of 16.1."]}, "run_times": {"this_property": ["r²SCAN single point with band energies (8 atoms, 392 k-points, bands at 115 k-points): 13 s on 4 vCPUs (AMD EPYC).", "r²SCAN single point with band energies, 2 runs (8 atoms, 392 k-points): 7 s (bands at 276 k-points) and 8 s (bands at 320 k-points) on 16 vCPUs (AMD EPYC).", "BoltzTraP2, band interpolation and Boltzmann transport, 2 runs (8 atoms, 5 bands): 4 s (276 irreducible k-points) and 5 s (115 irreducible k-points) on 4 vCPUs (AMD EPYC).", "Together these used 5.5 vCPU-minutes."]}}